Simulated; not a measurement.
{"material": "TiAl₃ on AlGaN₂(10-10)", "family": "contacts to nitride semiconductors", "design": {"semiconductor": "AlGaN2", "face": "(10-10)", "contact": "TiAl3"}, "name": "TiAl₃ on AlGaN₂(10-10)", "semiconductor": "AlGaN2", "semiconductor_face": "(10-10)", "contact": "TiAl3", "contact_structure": "D0₂₂", "contact_space_group": "I4/mmm", "spin": "none, so any magnetic order is left out", "terminating_element": null, "segregated_element": null, "method": "Periodic cells of alternating semiconductor and contact, each with two interfaces and its own orientation of the contact, which takes the strain. The learned potential PET-MAD chose each cell's endings and arrangement. Our DFT code then relaxed all but the semiconductor's middle in r²SCAN (PAW, 480 eV). A barrier joins r²SCAN's Fermi level to the bulk's HSE06 band edges through the electrostatic potential in that middle, with spin–orbit coupling in the valence edge. It is the named face's, and the interface energy is the mean of that face's and the opposite one's. The interface energy is against the bulk semiconductor and the strained contact, whose strain energy is the learned potential's, at the chemical potentials given, which are in the middle of any range that is left free, and against the pure element for any added atoms. That with no reservoir has each cell at the potentials that favour it least, of those that the two crystals allow with the difference between the two mixed elements held as given. A relaxation has settled once its forces are under 0.12 eV/Å and the next step promises under 0.03 eV, or once they are under 0.35 eV/Å and two steps have gained under 0.03 eV.", "check_against_measurements": {"summary": "This method failed its comparison with measurements on such contacts. Against published electron barriers of 13 contacts on GaN and AlN, it was 1.16 eV off (root mean square), though studies of n-type and p-type layers differ by more than that among themselves. Within one study, the difference between two contacts was 1.00 eV off, which is worse than the 0.42 eV of predicting none. AlGaN₂, BN, most compounds and interface energies are unchecked. That comparison came before the search was made to favour stoichiometric faces, and a rerun of most of its cases was still worse than predicting none. The calculated gaps of GaN and AlN are 3.15 and 5.61 eV, against a measured 3.43 (Liu et al., MRS Proceedings) and 6.02 (Physical Review B 82, 075208, 2010). So these values are this method's, and aren't known to be a real contact's.", "properties": {}}, "notes": ["this face is nonpolar, but the ordered crystal's two sides differ, so the barrier is one side's, and is rough, as the potential's slope in the semiconductor's middle is followed in a straight line to the face", "every interface is clean and at 0 K; the search lets the outer 3 to 4 Å of each crystal mix, which for a reactive metal can take up most or all of the contact, as that may be only 11 Å thick", "the search is short and can miss the lowest arrangement, and the barriers have no image lowering or band bending", "the k-mesh is shifted to leave out the zone's centre, so states at a band's very edge aren't sampled; a negative barrier means that the Fermi level lies in the band, and its size is rough", "VASP supplied the band edges' small steps from the k-mesh to the true extrema, and the spin–orbit shift", "the two mixed elements' chemical potentials differ as the energies of formation of AlN and GaN do, or as nearly as the contact allows", "in choosing the cells, any more or less N than a stoichiometric face has was priced at whichever end of the semiconductor's range of chemical potentials favours it least", "AlGaN₂ is an ordered crystal, which stands for the alloy with equal parts"], "caution": "Some of these results are doubtful; see the notes after them.", "electron_barrier_eV": 0.99, "hole_barrier_eV": 3.2, "hse06_band_gap_eV": 4.18, "interface_energy_J_per_m2": 0.77, "interface_energy_with_no_reservoir_J_per_m2": 0.77, "values_are": "means over the cells", "cells_without_a_result": 0, "barrier_standard_error_eV": 0.27, "barrier_standard_error_is": "from the 0.27 eV by which such a contact's cells usually scatter", "chemical_potentials_against_the_elements_eV": {"Al": -0.58, "Ga": 0.0, "N": -1.98, "Ti": 0.0}, "cells": [{"contact_face": "(110)", "contact_strains_percent": [6.1, -2.1], "area_angstrom2": 48.1, "formula": "Al54Ga27N57Ti13", "electron_barrier_eV": 0.99, "hole_barrier_eV": 3.2, "interface_energy_J_per_m2": 0.77, "rough_electron_barrier_at_the_opposite_face_eV": 1.29, "k_mesh": [6, 4, 1], "largest_force_eV_per_angstrom": 0.093, "relaxation_settled": true, "thickest_mixed_layer_angstrom": 1.6, "contact_atoms": 41, "contact_atoms_over_3.6_angstrom_from_the_semiconductors": 22, "structure_from_the_learned_potential": {"lattice_angstrom": [[0.0, 5.098, 0.0], [-9.436, 0.0, 0.0], [1.836, 1.826, 38.856]], "species": ["Al", "Al", "Al", "Al", "Al", "Ti", "Al", "Ti", "Ga", "Al", "Al", "Ti", "Ti", "Ga", "N", "Ga", "N", "N", "N", "N", "Al", "N", "Al", "Al", "Ga", "N", "Ga", "N", "Ga", "N", "N", "N", "Al", "Al", "N", "Al", "N", "N", "N", "Ga", "Ga", "Ga", "Al", "N", "Al", "N", "Al", "N", "Ga", "N", "Ga", "N", "Ga", "N", "Al", "N", "Al", "N", "Al", "N", "Ga", "N", "Ga", "N", "Ga", "N", "Al", "N", "Al", "N", "Al", "N", "Ga", "N", "Ga", "N", "Ga", "N", "Al", "N", "Al", "N", "Al", "N", "Ga", "N", "Ga", "N", "Ga", "N", "Al", "N", "Al", "N", "Al", "N", "Ga", "N", "Ga", "N", "Ga", "N", "Al", "Al", "Al", "N", "N", "N", "N", "Ga", "N", "N", "Ga", "Ga", "Al", "N", "Al", "Al", "N", "N", "N", "N", "N", "Al", "Ti", "Ti", "Ti", "Al", "Al", "Al", "Al", "Al", "Ti", "Ti", "Al", "Al", "Al", "Al", "Al", "Al", "Al", "Ti", "Ti", "Al", "Al", "Al", "Al", "Al", "Al", "Ti", "Ti"], "cartesian_positions_angstrom": [[-5.692, 2.179, -17.348], [-3.272, 3.422, -17.216], [-0.909, 4.753, -16.953], [-8.02, 0.898, -16.913], [-5.664, 4.852, -16.163], [-3.252, 0.828, -15.857], [-1.074, 2.422, -15.614], [-7.77, 3.324, -15.682], [-4.865, 2.675, -14.977], [-7.874, 0.399, -14.144], [-1.36, 4.962, -14.126], [-4.898, 5.056, -13.731], [-2.919, 2.483, -13.332], [-9.407, 2.64, -13.254], [-3.036, 0.484, -13.256], [-6.647, 2.71, -13.19], [-9.43, 0.619, -13.086], [-6.43, 0.741, -12.946], [-3.128, 3.166, -11.49], [-9.415, 3.224, -11.372], [-3.095, 5.072, -11.348], [-6.321, 3.265, -11.351], [-9.416, 5.114, -11.31], [-6.352, 5.142, -11.209], [-4.724, 2.542, -10.502], [-4.684, 0.571, -10.474], [-1.544, 2.531, -10.458], [-1.572, 0.569, -10.443], [-7.881, 2.559, -10.398], [-7.898, 0.607, -10.356], [-4.712, 3.199, -8.688], [-1.575, 3.202, -8.664], [-4.704, 5.094, -8.616], [-1.573, 5.097, -8.605], [-7.868, 3.218, -8.605], [-7.875, 5.106, -8.558], [-3.145, 0.576, -7.724], [-6.275, 0.58, -7.721], [-0.017, 0.583, -7.699], [-3.149, 2.539, -7.73], [-6.279, 2.546, -7.719], [-0.009, 2.543, -7.703], [-6.286, 0.008, -5.889], [-6.287, 3.212, -5.915], [-3.145, 0.007, -5.892], [-3.146, 3.209, -5.924], [-9.44, 0.008, -5.879], [-9.44, 3.214, -5.906], [-7.864, 2.55, -4.994], [-7.864, 0.584, -4.994], [-4.718, 2.55, -4.994], [-4.718, 0.584, -4.994], [-1.573, 2.55, -4.994], [-1.573, 0.584, -4.994], [-4.718, 0.012, -3.178], [-4.718, 3.217, -3.178], [-1.573, 0.012, -3.178], [-1.573, 3.217, -3.178], [-7.864, 0.012, -3.178], [-7.864, 3.217, -3.178], [-6.291, 2.55, -2.27], [-6.291, 0.584, -2.27], [-3.145, 2.55, -2.27], [-3.145, 0.584, -2.27], [-9.436, 2.55, -2.27], [-9.436, 0.584, -2.27], [-3.145, 0.012, -0.454], [-3.145, 3.217, -0.454], [-9.436, 0.012, -0.454], [-9.436, 3.217, -0.454], [-6.291, 0.012, -0.454], [-6.291, 3.217, -0.454], [-4.718, 2.55, 0.454], [-4.718, 0.584, 0.454], [-1.573, 2.55, 0.454], [-1.573, 0.584, 0.454], [-7.864, 2.55, 0.454], [-7.864, 0.584, 0.454], [-1.573, 0.012, 2.27], [-1.573, 3.217, 2.27], [-7.864, 0.012, 2.27], [-7.864, 3.217, 2.27], [-4.718, 0.012, 2.27], [-4.718, 3.217, 2.27], [-3.145, 2.55, 3.178], [-3.145, 0.584, 3.178], [-9.436, 2.55, 3.178], [-9.436, 0.584, 3.178], [-6.291, 2.55, 3.178], [-6.291, 0.584, 3.178], [-9.436, 0.012, 4.994], [-9.436, 3.217, 4.994], [-6.291, 0.012, 4.994], [-6.291, 3.217, 4.994], [-3.145, 0.012, 4.994], [-3.145, 3.217, 4.994], [-1.573, 2.555, 5.912], [-1.573, 0.583, 5.938], [-7.872, 2.553, 5.883], [-7.878, 0.593, 5.886], [-4.708, 2.55, 5.881], [-4.705, 0.591, 5.883], [-4.67, 5.107, 7.656], [-7.909, 5.112, 7.659], [-1.575, 5.106, 7.744], [-4.681, 3.216, 7.732], [-7.9, 3.221, 7.742], [-1.572, 3.21, 7.784], [-6.289, 0.61, 8.428], [-6.286, 2.553, 8.536], [-0.003, 0.58, 8.674], [-3.146, 0.572, 8.674], [-0.011, 2.549, 8.683], [-3.138, 2.541, 8.689], [-6.279, 5.113, 10.124], [-6.252, 3.246, 10.399], [-9.412, 5.15, 10.498], [-3.19, 5.12, 10.5], [-0.022, 3.219, 10.631], [-3.161, 3.194, 10.618], [-7.733, 0.647, 11.177], [-4.846, 0.655, 11.185], [-1.582, 0.636, 11.387], [-4.783, 2.544, 11.409], [-7.758, 2.585, 11.484], [-1.584, 2.601, 11.71], [-6.197, 0.242, 12.657], [-1.555, 0.179, 13.335], [-6.251, 2.73, 13.795], [-3.866, 3.972, 13.697], [-8.575, 1.336, 13.878], [-1.502, 2.708, 14.667], [-8.542, 3.952, 14.979], [-3.846, 1.403, 14.897], [-6.199, 0.162, 15.236], [-8.543, 1.426, 16.473], [-3.801, 3.947, 16.271], [-1.451, 0.154, 16.184], [-6.188, 2.714, 16.484], [-3.809, 1.389, 17.563], [-8.553, 3.96, 17.758], [-1.474, 2.699, 17.525], [-6.199, 0.157, 17.83], [-1.465, 0.154, 18.896], [-6.202, 2.72, 19.155], [-3.813, 3.959, 18.916], [-8.545, 1.409, 19.181], [-6.208, 0.198, 20.489], [-1.45, 2.714, 20.247], [-3.806, 1.426, 20.18], [-8.54, 3.971, 20.518]]}, "structure_relaxed_in_r2scan": {"lattice_angstrom": [[0.0, 5.098, 0.0], [-9.436, 0.0, 0.0], [1.831, 1.853, 38.891]], "species": ["Al", "Al", "Al", "Al", "Al", "Ti", "Al", "Ti", "Ga", "Al", "Al", "Ti", "Ti", "Ga", "N", "Ga", "N", "N", "N", "N", "Al", "N", "Al", "Al", "Ga", "N", "Ga", "N", "Ga", "N", "N", "N", "Al", "Al", "N", "Al", "N", "N", "N", "Ga", "Ga", "Ga", "Al", "N", "Al", "N", "Al", "N", "Ga", "N", "Ga", "N", "Ga", "N", "Al", "N", "Al", "N", "Al", "N", "Ga", "N", "Ga", "N", "Ga", "N", "Al", "N", "Al", "N", "Al", "N", "Ga", "N", "Ga", "N", "Ga", "N", "Al", "N", "Al", "N", "Al", "N", "Ga", "N", "Ga", "N", "Ga", "N", "Al", "N", "Al", "N", "Al", "N", "Ga", "N", "Ga", "N", "Ga", "N", "Al", "Al", "Al", "N", "N", "N", "N", "Ga", "N", "N", "Ga", "Ga", "Al", "N", "Al", "Al", "N", "N", "N", "N", "N", "Al", "Ti", "Ti", "Ti", "Al", "Al", "Al", "Al", "Al", "Ti", "Ti", "Al", "Al", "Al", "Al", "Al", "Al", "Al", "Ti", "Ti", "Al", "Al", "Al", "Al", "Al", "Al", "Ti", "Ti"], "cartesian_positions_angstrom": [[-5.749, 2.21, -17.386], [-3.308, 3.426, -17.184], [-0.928, 4.762, -16.953], [-8.079, 0.921, -16.902], [-5.71, 4.912, -16.194], [-3.239, 0.874, -15.888], [-1.059, 2.422, -15.633], [-7.786, 3.316, -15.672], [-4.9, 2.746, -15.014], [-7.895, 0.413, -14.138], [-1.399, 5.051, -14.094], [-4.879, 5.214, -13.795], [-2.953, 2.553, -13.398], [-9.359, 2.704, -13.302], [-3.056, 0.535, -13.188], [-6.61, 2.716, -13.198], [-9.441, 0.671, -13.077], [-6.459, 0.726, -12.931], [-3.121, 3.178, -11.468], [-9.412, 3.244, -11.372], [-3.104, 5.077, -11.346], [-6.319, 3.258, -11.335], [-9.423, 5.136, -11.318], [-6.346, 5.138, -11.217], [-4.711, 2.547, -10.518], [-4.691, 0.579, -10.449], [-1.55, 2.543, -10.489], [-1.573, 0.583, -10.424], [-7.881, 2.567, -10.415], [-7.897, 0.617, -10.344], [-4.71, 3.204, -8.673], [-1.572, 3.206, -8.656], [-4.704, 5.102, -8.625], [-1.572, 5.103, -8.617], [-7.867, 3.221, -8.596], [-7.877, 5.111, -8.568], [-3.143, 0.581, -7.714], [-6.276, 0.584, -7.711], [-0.016, 0.587, -7.69], [-3.145, 2.544, -7.739], [-6.278, 2.549, -7.728], [-0.01, 2.547, -7.713], [-6.286, 0.008, -5.898], [-6.287, 3.211, -5.906], [-3.145, 0.008, -5.901], [-3.146, 3.209, -5.914], [-9.441, 0.008, -5.888], [-9.439, 3.213, -5.897], [-7.864, 2.55, -4.994], [-7.864, 0.584, -4.994], [-4.718, 2.55, -4.994], [-4.718, 0.584, -4.994], [-1.573, 2.55, -4.994], [-1.573, 0.584, -4.994], [-4.718, 0.012, -3.178], [-4.718, 3.217, -3.178], [-1.573, 0.012, -3.178], [-1.573, 3.217, -3.178], [-7.864, 0.012, -3.178], [-7.864, 3.217, -3.178], [-6.291, 2.55, -2.27], [-6.291, 0.584, -2.27], [-3.145, 2.55, -2.27], [-3.145, 0.584, -2.27], [-9.436, 2.55, -2.27], [-9.436, 0.584, -2.27], [-3.145, 0.012, -0.454], [-3.145, 3.217, -0.454], [-9.436, 0.012, -0.454], [-9.436, 3.217, -0.454], [-6.291, 0.012, -0.454], [-6.291, 3.217, -0.454], [-4.718, 2.55, 0.454], [-4.718, 0.584, 0.454], [-1.573, 2.55, 0.454], [-1.573, 0.584, 0.454], [-7.864, 2.55, 0.454], [-7.864, 0.584, 0.454], [-1.573, 0.012, 2.27], [-1.573, 3.217, 2.27], [-7.864, 0.012, 2.27], [-7.864, 3.217, 2.27], [-4.718, 0.012, 2.27], [-4.718, 3.217, 2.27], [-3.145, 2.55, 3.178], [-3.145, 0.584, 3.178], [-9.436, 2.55, 3.178], [-9.436, 0.584, 3.178], [-6.291, 2.55, 3.178], [-6.291, 0.584, 3.178], [-9.436, 0.012, 4.994], [-9.436, 3.217, 4.994], [-6.291, 0.012, 4.994], [-6.291, 3.217, 4.994], [-3.145, 0.012, 4.994], [-3.145, 3.217, 4.994], [-1.573, 2.553, 5.931], [-1.572, 0.582, 5.926], [-7.875, 2.551, 5.897], [-7.877, 0.592, 5.874], [-4.706, 2.548, 5.893], [-4.703, 0.591, 5.87], [-4.665, 5.106, 7.661], [-7.907, 5.11, 7.666], [-1.573, 5.109, 7.754], [-4.676, 3.212, 7.716], [-7.902, 3.217, 7.727], [-1.571, 3.208, 7.778], [-6.284, 0.605, 8.406], [-6.286, 2.544, 8.542], [-0.001, 0.583, 8.657], [-3.142, 0.577, 8.662], [-0.009, 2.548, 8.712], [-3.138, 2.546, 8.716], [-6.269, 5.108, 10.123], [-6.231, 3.241, 10.34], [-9.396, 5.157, 10.508], [-3.178, 5.134, 10.515], [-0.031, 3.22, 10.606], [-3.162, 3.202, 10.597], [-7.712, 0.658, 11.131], [-4.836, 0.668, 11.155], [-1.565, 0.664, 11.374], [-4.788, 2.56, 11.405], [-7.733, 2.628, 11.475], [-1.575, 2.636, 11.727], [-6.211, 0.333, 12.635], [-1.527, 0.228, 13.325], [-6.253, 2.82, 13.775], [-3.857, 4.03, 13.721], [-8.567, 1.44, 13.898], [-1.514, 2.745, 14.693], [-8.568, 4.02, 14.97], [-3.874, 1.455, 14.892], [-6.229, 0.22, 15.213], [-8.572, 1.466, 16.477], [-3.847, 3.989, 16.279], [-1.49, 0.193, 16.181], [-6.231, 2.766, 16.482], [-3.856, 1.438, 17.567], [-8.593, 4.006, 17.748], [-1.52, 2.729, 17.559], [-6.236, 0.203, 17.822], [-1.497, 0.184, 18.919], [-6.248, 2.777, 19.17], [-3.848, 3.988, 18.912], [-8.587, 1.453, 19.188], [-6.268, 0.258, 20.507], [-1.51, 2.749, 20.288], [-3.86, 1.462, 20.174], [-8.603, 4.014, 20.506]]}}], "notes_on_the_results": {"notes": ["in its cell the two crystals have mixed, so the interface isn't abrupt: the barrier there is that of the mixed layer found, and not of the contact's own crystal and face, and the interface energy includes the heat of that reaction, as far as this thin cell and short search let it go"]}, "run_times": ["structure search with the learned potential PET-MAD, 2 runs (151 to 154 atoms): 707 to 742 s each on 16 vCPUs (AMD EPYC).", "r²SCAN relaxation in our DFT code (151 atoms): 342 s on 16 vCPUs (AMD EPYC).", "r²SCAN single point in our DFT code (151 atoms): 605 s on 16 vCPUs (AMD EPYC)."]}